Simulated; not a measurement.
{"formula": "ZrIr3B2", "space_group": "P6/mmm", "property": "optical response and colour of a metal", "method": {"name": "r²SCAN", "program": "dft", "known_error": "In our tests on 21 metals, its reflectance near 633 nm missed the measured one by 4 percentage points in the median, but by 19 to 28 in copper, TiN and AuAl₂, and in an earlier test by 38 in VN."}, "notes": ["The spectrum is that of independent particles, without local fields or spin–orbit coupling. The free electrons' damping isn't calculated, but taken as 0.1 eV. The transitions between bands are smeared by 0.1 eV, and their lifetimes, which would smooth peaks and dips, are left out.", "A reflectance is a flat surface's at normal incidence, and the colour is that of its mirror reflection in daylight. They and ε are means over polarisations. The film is free-standing and has that mean ε, and the sunlight is AM1.5G. The sphere is far smaller than the wavelength, and a value for a range is a mean over photon energy.", "The lowest plasmon is taken as the first energy at which ε₁ rises through zero with an ε₂ under 2, or under 5 if that zero is sharp. The strongest peak of energy loss can lie far higher. Over 8 eV ε₁ often grazes zero, so the plasmon can be many eV wide, and another zero could have counted. Its energy hasn't been tested against measurement."], "caution": "The crystal's structure or ground state is in some doubt; see the notes after the results.", "structure": {"cell": {"a": 5.425, "c": 3.041}, "sites": [["Zr", "1a", 0, 0, 0], ["Ir", "3g", 0.5, 0, 0.5], ["B", "2c", "1/3", "2/3", 0]], "relaxed_in": "r²SCAN", "starting_structure": "a calculated one from the Alexandria database"}, "values": {"unscreened_plasma_energy_of_free_electrons_eV": 4.93, "least_unscreened_plasma_energy_over_polarisations_eV": 3.46, "polarisation_of_plasmon_and_onset": "along c", "lowest_plasmon_eV": 10.17, "interband_onset_eV": null, "reflectance_percent": {"450 nm": 52, "550 nm": 53, "633 nm": 54, "650 nm": 55}, "permittivity_at_633_nm": {"ε1": 9.4, "ε2": 18}, "interband_ε2": {"0.5 eV": 53, "0.75 eV": 29, "1 eV": 19, "1.25 eV": 24, "1.5 eV": 17, "2 eV": 19, "3 eV": 18, "5 eV": 10}, "colour_CIELAB": {"L*": 78, "a*": 0, "b*": 1, "C*": 1}, "sunlight_absorbed_by_an_opaque_piece_percent": 44, "daylight_through_a_10_nm_film_percent": 21, "width_of_hyperbolic_range_eV": 0.25, "absorption_of_a_small_sphere_in_water_um2_per_um3": {"400 to 700 nm": 12, "700 to 1350 nm": 3.9}, "mean_interband_ε2_from_800_to_2500_nm": 27}, "ground_state": {"method": "r²SCAN", "program": "dft", "energy_above_hull_meV_per_atom": 63, "magnetic_order": "none"}, "notes_on_the_results": {"notes": ["The free electrons' plasma energy is 4.93 eV (3.5 across c and 7.0 along c). The plasmon is given for light polarised along c, where the crystal conducts best. That polarisation's ε₁ first rises through zero at 2.62 eV, but with an ε₂ of 12 that is too damped to count as a plasmon. The lowest zero that is sharp, or has little loss, is the plasmon at 10.17 eV.", "Up to 8 eV, the mean ε₂ of the transitions between bands has a local peak of 22 at 2.3 eV. For light polarised along c, the ε₂ of the transitions between bands is already over 1 at 0.3 eV, the lowest energy that is looked at, so no onset is given. A clear window, in which it stays under 1 just above the plasmon, is looked for only where the plasmon lies under 5 eV.", "At 633 nm, by axis, ε is 18 + 21i across c and −7.4 + 12i along c. Depending on the polarisation, it reflects 50% across c and 61% along c, a contrast of 11 points.", "The absorption of a small sphere of it in water has no strong, clear peak between 0.5 and 5 eV, but rises to 49 μm² per μm³ by 5 eV. The sphere's plasmon needs ε₁ near −3.5 and a small ε₂.", "From 1.50 eV to 1.75 eV the crystal is hyperbolic: ε₁ is negative for one polarisation and positive for another, and in both larger in size than ε₂. The loss matters least at 1.60 eV, where ε is 17 + 16i across c and −22 + 18i along c. Its lower end is set by the positive ε₁, and just beyond it ε is 15 + 15i across c. Its upper end is set by the positive ε₁, and just beyond it ε is 18 + 18i across c.", "The remaining notes are on the crystal's structure and ground state.", "Another structure of this formula, one built by analogy in space group R-3m, lies 19 meV per atom below the crystal."]}, "run_times": {"this_property": ["r²SCAN single point with independent-particle optics (6 atoms, 896 k-points, 82 bands, k·p interpolation between the k-points): 43 s on 4 vCPUs (AMD EPYC)."]}}